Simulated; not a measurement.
{"formula": "Mg5Zn", "space_group": "Cm", "property": "electric field gradients and quadrupole couplings", "method": {"name": "r²SCAN", "program": "dft", "known_error": "In our tests on 74 crystals, 83 quadrupole couplings of various elements lay typically 10% from the measured ones, and within 25% four times in five, though small ones can be far off."}, "notes": ["The gradients are for atoms at rest. Vzz is the tensor's principal value of largest size. A coupling is the size of eQVzz/h, for the isotope's tabulated quadrupole moment Q (Stone, IAEA, INDC(NDS)-0833, 2021). A site's number counts its element's sites in the structure's order."], "caution": "Some of these results are doubtful; see the notes after them.", "values": {"sites": {"Mg1": {"Vzz_1e21_V_per_m2": 0.25, "asymmetry": 0.75, "isotope": "25Mg", "quadrupole_coupling_size_MHz": 1.2, "highest_NQR_line_MHz": 0.33}, "Mg2": {"Vzz_1e21_V_per_m2": -0.24, "asymmetry": 0.1, "isotope": "25Mg", "quadrupole_coupling_size_MHz": 1.16, "highest_NQR_line_MHz": 0.348}, "Mg3": {"Vzz_1e21_V_per_m2": 0.18, "asymmetry": 0.25, "isotope": "25Mg", "quadrupole_coupling_size_MHz": 0.858, "highest_NQR_line_MHz": 0.254}, "Mg4": {"Vzz_1e21_V_per_m2": 0.18, "asymmetry": 0.0, "isotope": "25Mg", "quadrupole_coupling_size_MHz": 0.888, "highest_NQR_line_MHz": 0.267}, "Mg5": {"Vzz_1e21_V_per_m2": -0.18, "asymmetry": 0.75, "isotope": "25Mg", "quadrupole_coupling_size_MHz": 0.865, "highest_NQR_line_MHz": 0.239}, "Zn": {"Vzz_1e21_V_per_m2": 0.98, "asymmetry": 0.69, "Vzz_axis": "along b (towards a neighbouring Zn)", "isotope": "67Zn", "quadrupole_coupling_size_MHz": 2.9, "highest_NQR_line_MHz": 0.807}}}, "structure": {"cell": {"a": 11.32, "b": 3.19, "c": 7.203, "beta": 106.04}, "sites": [["Mg", "2a", 0, 0, 0], ["Mg", "2a", 0.0304, 0, 0.6028], ["Mg", "2a", 0.3106, 0, 0.6896], ["Mg", "2a", 0.359, 0, 0.2398], ["Mg", "2a", 0.6533, 0, 0.3377], ["Zn", "2a", 0.6998, 0, 0.9339]], "relaxed_in": "r²SCAN", "starting_structure": "a calculated one from the Alexandria database"}, "ground_state": {"method": "r²SCAN", "program": "dft", "energy_above_hull_meV_per_atom": 41, "magnetic_order": "none"}, "notes_on_the_results": {"notes": ["At Mg1, Mg2, Mg3, Mg4 and Mg5, a coarser mesh of k-points may change the gradient by up to a quarter, or by 0.04 × 10²¹ V/m² where it is small."]}, "run_times": {"this_property": ["r²SCAN single point with electric field gradients, 2 runs (6 atoms): 24 s (3,240 k-points) and 24 s (1,620 k-points) on 16 vCPUs."]}}